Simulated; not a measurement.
{"formula": "Ti3Ir", "space_group": "Pm-3n", "property": "relaxed structure and ground state", "method": {"name": "optB88-vdW", "program": "VASP 6.6.1", "in_general": "The crystal is relaxed with density functional theory in VASP, a plane-wave PAW code, using optB88-vdW, a nonlocal van der Waals functional, with spin. DFT starts from a learned potential's guess (PET-MAD or PET-OMat) where that lies near the starting structure, and from the starting structure too where the guess goes far. A few collinear magnetic orders are tried wherever a moment survives, and the relaxation keeps the starting symmetry unless such an order lowers it. All this is at 0 K, for perfectly ordered crystals, without zero-point energy, spin–orbit coupling or a Hubbard U. VASP gives the energies, forces and stresses, and our own optimiser moves the atoms and the cell, with the stress corrected for the finite cutoff."}, "values": {"volume_Å3_per_atom": 15.61, "density_g_per_cm3": 8.93, "formation_energy_eV_per_atom": -0.613, "band_gap_eV": 0.0, "magnetic_order": "none"}, "structure": {"cell": {"a": 4.998}, "sites": [["Ti", "6c", 0.25, 0, 0.5], ["Ir", "2a", 0, 0, 0]], "relaxed_in": "optB88-vdW", "starting_structure": "a measured one from the Crystallography Open Database", "before_relaxation": {"space_group": "Pm-3n", "cell": {"a": 5.009}, "sites": [["Ti", "6c", 0.25, 0, 0.5], ["Ir", "2a", 0, 0, 0]]}}, "measured": ["Measured at an unlisted temperature: a = 5.009 Å (Eremenko et al., Soviet Powder Metallurgy and Metal Ceramics 5, 487, 1966; COD 1537950). The relaxed volume is 0.7% smaller."], "notes_on_the_results": {"notes": ["Relaxed Ti₃Ir: space group Pm-3n, 8 atoms in the primitive cell, 15.61 Å³ per atom, 8.93 g/cm³", "Neighbours: Ti has 10 Ti (2 at 2.50 and 8 at 3.06 Å) and 4 Ir at 2.79 Å. Ir has 12 Ti at 2.79 Å [icosahedron].", "Formation energy: −0.613 eV per atom, from hcp Ti (space group P6_3/mmc) and fcc Ir (space group Fm-3m).", "Magnetism: no moments. No lower state came from starting with parallel or opposed spins.", "Band gap (optB88-vdW): none, so it is a metal. The density of states at the Fermi level, averaged over about 0.1 eV, is 1.55 per eV per atom."]}, "run_times": {"this_calculation": ["VASP, optB88-vdW single point, 8 runs (8 atoms): from 35 s (256 k-points, light settings) to 1.7 min (256 k-points, spin-polarised, light settings) on 16 vCPUs, summing to 9.3 min.", "VASP, optB88-vdW single point (16 atoms, 128 k-points, spin-polarised, light settings): 6.3 min on 32 vCPUs (Intel Xeon).", "The learned potential PET-OMat, finite-difference Hessian to precondition DFT's relaxation (8 atoms): 6 s on 4 vCPUs (AMD EPYC).", "VASP, optB88-vdW relaxation (8 atoms, 256 k-points, 3 steps): 1.9 min on 16 vCPUs (AMD EPYC).", "VASP, optB88-vdW single point with band energies (8 atoms, 500 k-points, bands at 44 k-points): 69 s on 16 vCPUs (AMD EPYC).", "Together these used 6.7 vCPU-hours."]}}